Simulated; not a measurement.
{"formula": "MgNiSi3", "space_group": "Cmmm", "property": "orbital make-up of the electronic states", "method": {"name": "r²SCAN, with Löwdin's projections of the states", "program": "our DFT code", "known_error": "In our tests on 61 crystals, our DFT code and VASP agreed within 0.05 eV on a centre and 1 point on a share nine times in ten, but another choice of orbitals often changes a share by 10 to 60% of itself, and typically moves a centre by 0.1 eV, or by 0.3 for an early metal's d and 0.7 for a metal's p."}, "notes": ["Our DFT code projects the states on free atoms' orbitals, made orthogonal by Löwdin's method, and our own script averages over energy, so counts and shares are approximate.", "A shell's centre is the mean energy of the middle 80% of its filled states, over all its element's atoms, and its marks are the means around their 10% and 90% points. Its count includes its share of the bonds, so a formally empty shell has one too.", "Energies are from the Fermi level, and states are counted down to −12 eV, or −17 for Si 3p. A shell may have gaps between its marks, so its centre is a mean and needn't be a level. Weight in a distant band can pull a mark far out, and the centre too.", "Densities of states are of both spins, and are converged to about 5%, except beside narrow peaks and in dips. Those at the Fermi level are averaged over about 0.1 eV, so beside a steep edge they take in its tail.", "The rest of the states lies in shells that aren't named, such as most elements' outer s, or in no orbital, as between the atoms. Most metals' empty p shells aren't projected on, so their neighbours' counts and shares take in part of that weight."], "structure": {"cell": {"a": 3.775, "b": 21.094, "c": 3.844}, "sites": [["Mg", "4i", 0, 0.1638, 0], ["Ni", "4j", 0, 0.3872, 0.5], ["Si", "4i", 0, 0.4442, 0], ["Si", "4j", 0, 0.0556, 0.5], ["Si", "4j", 0, 0.2821, 0.5]], "relaxed_in": "r²SCAN", "starting_structure": "a calculated one from the Alexandria database"}, "values": {"filled_shells": {"Ni 3d": {"electrons_per_atom": 8.9, "centre_eV": -3.13, "lower_mark_eV": -4.7, "upper_mark_eV": -1.5}, "Si 3p": {"electrons_per_atom": 3.1, "centre_eV": -4.26, "lower_mark_eV": -9.0, "upper_mark_eV": -1.1}}, "states_at_the_fermi_level_per_eV_per_atom": 0.22, "mean_states_per_eV_per_atom_in_ranges_from_the_fermi_level": {"−1.5 to 0 eV": 0.36, "−0.3 to 0 eV": 0.24, "0 to 0.3 eV": 0.22, "0 to 1.5 eV": 0.25}, "shares_at_the_fermi_level_percent": {"Si 3p": 59, "Ni 3d": 22, "the rest": 19}, "states_at_the_fermi_level_per_eV_per_atom_of_its_element": {"Ni 3d": 0.24, "Si 3p": 0.22}}, "ground_state": {"method": "r²SCAN", "program": "our DFT code", "energy_above_hull_meV_per_atom": 71, "magnetic_order": "none"}, "notes_on_the_results": {"notes": ["Within 1.5 eV of the Fermi level the density of states, per eV and atom and averaged over about 0.1 eV, is highest (0.49) at −1.25 eV. Within 1.5 eV of the Fermi level it is lowest (0.20) at +0.85 eV."]}, "run_times": {"this_property": ["Our DFT code, r²SCAN single point with density of states (10 atoms, 900 k-points, 5,508-point k-mesh for the density of states): 35 s on 16 vCPUs (AMD EPYC)."]}}